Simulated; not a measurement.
{"subject": "A step of wet etching: the B–N bond of B(NH₂)(OH)–NHB(NH₂)₂, attacked in water by OH⁻, with 3 further water molecules", "context": "The cluster is a free molecule that stands for one site of boron nitride, with no lattice to hold it. The etchant is met in TMAH, KOH and ammonia baths. Clusters and etchants are crossed systematically, so this needn't be a workable etch, and one step's rate isn't a film's etch rate.", "cluster_smiles": "NB(N)[NH:2][B:1](N)O", "etchant_smiles": "[OH-:3]", "numbered_atoms": "1 is the centre, 2 leaves it, and 3 or an atom like it attacks. Protons on N, O, S and halogens are free to move, so the names are of the starting forms.", "total_charge": -1, "method": {"search": "A learned potential (OrbMol-v2), with a correction for the solvent that we fitted to DFT, searched at random for the complexes, intermediates and saddles, with protons passing directly or by way of the other molecules. It kept only paths on which the named etchant breaks the named bond, though a water may bind the centre too, and which leave the cluster's other bonds whole. So an attack by another of the molecules, on another bond or on a capping group may be faster. Most of that search ran on a quicker network that we taught to copy the potential, which then refined the lowest. All structures are closed shells, so no path by way of radicals, or of the solid's own electrons and holes, was searched.", "structures_and_vibrations": "B3LYP-D4 in PySCF, in a C-PCM continuum of water with SMD's radii (but at least 2 Å for metals), then converged the lowest candidates, followed each saddle downhill to both its ends by relaxations in short steps, and gave the vibrations, by differences of its forces. Its basis is def2-SVP on H to F, and def2-TZVP on heavier atoms without the main groups' f functions, with diffuse functions on N, chalcogens and halogens. Every structure, vibration and energy here is from DFT or beyond. ", "energies": "Final energies are single points by PySCF, in the def2-TZVPD basis with density fitting, in SMD's continuum of water at 25 °C, with SMD18's radii for Br and I and at least 2 Å for each metal. Elements past Kr have def2's scalar-relativistic core potentials, and there is no other relativity, no spin–orbit coupling and no counterpoise correction. The second continuum is C-PCM, with 1.2 times the van der Waals radii (1.32 Å for H, and at least 2.4 Å for metals) and no surface tensions. The values in a vacuum are on the same structures. There most ions with two or more negative charges don't bind their last electrons, which only the basis holds in. CCSD(T) is a composite estimate of its basis limit in a vacuum, with ωB97M-V's solvation energy added: Hartree–Fock in quadruple zeta, MP2's correlation extrapolated from triple and quadruple zeta (both by PySCF), and Psi4's DLPNO-CCSD(T) less its local MP2 in triple zeta, with its normal cut-offs, but for a tight one on pairs and looser ones on triples. The bases are jun-cc-pV(n+d)Z for H, B to F and Al to Cl, cc-pwCVnZ for the d block, and aug-cc-pwCVnZ less its highest diffuse shell for the heavier p block, with core potentials from Cu on. The d block's outer cores and the heavier p block's d shells are correlated, and other cores are frozen. On 14 small reactions of ours, the local approximation was 0.014 eV (0.6% of their mean size) from canonical CCSD(T) on average, and at most 0.04 eV (3%), and bound every complex a little too weakly.", "charges_and_bond_orders": "Charges, Wiberg's bond orders (both in intrinsic atomic orbitals) and frontier levels are ωB97M-V's in SMD. Atoms are numbered by their lines in that point's own structure, and angles are in degrees.", "free_energies": "A free energy adds to each method's energy the zero-point and thermal terms of a rigid rotor and harmonic oscillator, with Grimme's free-rotor entropy for soft modes, at 1 mol/L. Each state is the lowest arrangement that was found for it, with no symmetry number or entropy of conformers, so values are for one bond. Changes of conformer and of hydrogen bonds, the moves of protons away from an intermediate's centre or within the reactants' and products' complexes, and a metal's uptake of water are all taken to be fast.", "barriers_and_rates": "The barrier is the largest rise in free energy along the path, from the separate reactants, their complex, or any intermediate that is reached before that rise's top. B3LYP-D4, with estimated thermal terms, judges which minima off the path are so reached. But where such a minimum seemed deep enough to raise the barrier, and its way in lay within about 30 kJ/mol of that top, ωB97M-V at 25 °C settles it for all methods. Every method's barrier is along the path that is lowest by ωB97M-V, which needn't be its own lowest. Rates are Eyring's, with no tunnelling or recrossing. The continuum is that of pure water at 25 °C at every temperature, which is a rough stand-in for a hot or concentrated bath, and its own entropy is counted in the energy. Bringing molecules together costs a gas's entropy here, so a barrier from the separate reactants probably grows too fast with temperature, by roughly 15 kJ/mol in 100 K, and these rates give no reliable activation energy."}, "known_errors": "These calculations missed their check against measurements, in every method. On 31 measured rates of molecules in water, ωB97M-V's barriers are 13 kJ/mol (17%) off on average, which is over a hundredfold in rate. It orders 49 of 53 clearly different pairs of molecules' rates rightly, but its differences are about as far off as the measured ones are large. Against 19 etch rates of Si, Ge and their compounds, each taken as one site's barrier, it's 27 kJ/mol (30%) off, and orders only 16 of 21 clear pairs rightly, so it doesn't predict selectivities. Its 22 activation energies are 30 kJ/mol (51%) too low on average. No molecule tested an oxidation, fluoride's attack on Si, or any bond of Si or Ge but Si–O, and nothing tested HfO₂, ZrO₂, a low-k film or any III–V compound but AlN. Water's own path also runs in such a bath, so a barrier above water's doesn't mean that this etchant slows the step. In our own tests, three new searches in place of the one, with an earlier and less thorough way of following them up, moved 102 barriers by 4 kJ/mol (6%) on average, 13 of them by over 10, and by at most 26. Converging and vibrating the structures again in a triple-zeta basis on every atom moved 21 smaller cases' barriers by 1.2 kJ/mol (1.4%) on average, and by at most 4. The forces leave out the grid's response. Adding it, on a finer grid, moved 34 structures' free energies by 0.3 kJ/mol on average (0.4% of a typical barrier), and by at most 3.", "separate_reactants": {"about": "The zero of every level is the cluster alone at 1 mol/L, and the etchant together with its waters at 1 mol/L, each in the continuum.", "cluster": {"centre": "B5", "centre's_charge": 0.83, "centre's_neighbours": [{"atoms": "B5–N4", "group": "NH(B), which leaves", "length_ang": 1.435, "bond_order": 1.01, "charge": -0.87, "hydrogen_bonds_accepted": 0}, {"atoms": "B5–N6", "group": "NH₂", "length_ang": 1.424, "bond_order": 1.11, "charge": -0.86, "hydrogen_bonds_accepted": 0, "angle_from_the_leaving_atom": 121}, {"atoms": "B5–O7", "group": "OH", "length_ang": 1.396, "bond_order": 0.96, "charge": -0.75, "hydrogen_bonds_accepted": 0, "angle_from_the_leaving_atom": 118}], "highest_filled_eV": -9.038, "lowest_empty_eV": 0.592}, "etchant_with_its_waters": {"molecules": "OH⁻ + 3 H₂O", "highest_filled_eV": -9.85}}, "mechanism": "associative: the centre takes a new group, and the bond breaks afterwards", "lowest_path_found": [{"point": "the reactants' complex", "molecules": "B₂H₇N₄O⁻ + 4 H₂O", "free_energy_at_25_C_kJ_per_mol": {"ωB97M-V": 24.3, "PBE0-D3(BJ)": 21.3, "r²SCAN-D4": 17.2, "LC-ωPBE-D3(BJ)": 30.0, "CCSD(T)": 23.0, "ωB97M-V in C-PCM": 28.4}, "energy_without_thermal_terms_by_ωB97M-V_kJ_per_mol": -48.2, "centre": "B5", "centre's_charge": 0.74, "centre's_neighbours": [{"atoms": "B5–N4", "group": "NH(B), which leaves", "length_ang": 1.463, "bond_order": 0.95, "charge": -0.85, "hydrogen_bonds_accepted": 0}, {"atoms": "B5–N6", "group": "NH₂", "length_ang": 1.47, "bond_order": 0.97, "charge": -0.86, "hydrogen_bonds_accepted": 1, "angle_from_the_leaving_atom": 116}, {"atoms": "B5–O7", "group": "O", "length_ang": 1.347, "bond_order": 1.21, "charge": -0.9, "hydrogen_bonds_accepted": 2, "angle_from_the_leaving_atom": 123}]}, {"point": "saddle 1", "what": "Between the two ends of its descents, B5–O8 forms.", "unstable_mode_per_cm": "289i", "that_mode_mostly_changes": ["B5–O8"], "free_energy_at_25_C_kJ_per_mol": {"ωB97M-V": 82.4, "PBE0-D3(BJ)": 85.0, "r²SCAN-D4": 78.5, "LC-ωPBE-D3(BJ)": 90.2, "CCSD(T)": 86.9, "ωB97M-V in C-PCM": 84.9}, "energy_without_thermal_terms_by_ωB97M-V_kJ_per_mol": 6.8, "centre": "B5", "centre's_charge": 0.79, "centre's_neighbours": [{"atoms": "B5–N4", "group": "NH(B), which leaves", "length_ang": 1.467, "bond_order": 0.92, "charge": -0.85, "hydrogen_bonds_accepted": 0}, {"atoms": "B5–N6", "group": "NH₂", "length_ang": 1.468, "bond_order": 1.0, "charge": -0.88, "hydrogen_bonds_accepted": 0, "angle_from_the_leaving_atom": 117}, {"atoms": "B5–O7", "group": "OH", "length_ang": 1.421, "bond_order": 0.91, "charge": -0.76, "hydrogen_bonds_accepted": 0, "angle_from_the_leaving_atom": 116}, {"atoms": "B5–O8", "group": "OH", "length_ang": 2.083, "bond_order": 0.28, "charge": -0.87, "hydrogen_bonds_accepted": 2, "angle_from_the_leaving_atom": 100}]}, {"point": "intermediate 1", "what": "an adduct", "molecules": "B₂H₉N₄O₂⁻ + 3 H₂O", "free_energy_at_25_C_kJ_per_mol": {"ωB97M-V": 42.3, "PBE0-D3(BJ)": 43.6, "r²SCAN-D4": 40.4, "LC-ωPBE-D3(BJ)": 45.9, "CCSD(T)": 42.4, "ωB97M-V in C-PCM": 44.2}, "energy_without_thermal_terms_by_ωB97M-V_kJ_per_mol": -37.3, "centre": "B5", "centre's_charge": 0.79, "centre's_neighbours": [{"atoms": "B5–N4", "group": "NH(B), which leaves", "length_ang": 1.522, "bond_order": 0.81, "charge": -0.88, "hydrogen_bonds_accepted": 0}, {"atoms": "B5–N6", "group": "NH₂", "length_ang": 1.559, "bond_order": 0.79, "charge": -0.86, "hydrogen_bonds_accepted": 1, "angle_from_the_leaving_atom": 108}, {"atoms": "B5–O7", "group": "OH", "length_ang": 1.507, "bond_order": 0.73, "charge": -0.78, "hydrogen_bonds_accepted": 1, "angle_from_the_leaving_atom": 110}, {"atoms": "B5–O11", "group": "OH", "length_ang": 1.501, "bond_order": 0.77, "charge": -0.83, "hydrogen_bonds_accepted": 0, "angle_from_the_leaving_atom": 112}]}, {"point": "saddle 2", "what": "Between the two ends of its descents, H23 moves from O8 to N4.", "unstable_mode_per_cm": "978i", "that_mode_mostly_changes": ["O8–H23", "N4–H23"], "free_energy_at_25_C_kJ_per_mol": {"ωB97M-V": 62.8, "PBE0-D3(BJ)": 58.4, "r²SCAN-D4": 51.9, "LC-ωPBE-D3(BJ)": 60.5, "CCSD(T)": 66.1, "ωB97M-V in C-PCM": 75.1}, "energy_without_thermal_terms_by_ωB97M-V_kJ_per_mol": -12.1, "centre": "B5", "centre's_charge": 0.81, "centre's_neighbours": [{"atoms": "B5–N4", "group": "NH₂(B), which leaves", "length_ang": 1.601, "bond_order": 0.66, "charge": -0.8, "hydrogen_bonds_accepted": 0}, {"atoms": "B5–N6", "group": "NH₂", "length_ang": 1.534, "bond_order": 0.84, "charge": -0.86, "hydrogen_bonds_accepted": 1, "angle_from_the_leaving_atom": 109}, {"atoms": "B5–O7", "group": "OH", "length_ang": 1.484, "bond_order": 0.77, "charge": -0.78, "hydrogen_bonds_accepted": 1, "angle_from_the_leaving_atom": 111}, {"atoms": "B5–O10", "group": "OH", "length_ang": 1.476, "bond_order": 0.81, "charge": -0.82, "hydrogen_bonds_accepted": 0, "angle_from_the_leaving_atom": 107}], "other_changing_bonds": [{"atoms": "N4–H23", "length_ang": 1.24, "bond_order": 0.46}, {"atoms": "O8–H23", "length_ang": 1.29, "bond_order": 0.37}]}, {"point": "intermediate 2", "what": "an adduct", "molecules": "B₂H₁₀N₄O₂ + OH⁻ + 2 H₂O", "free_energy_at_25_C_kJ_per_mol": {"ωB97M-V": 51.1, "PBE0-D3(BJ)": 50.4, "r²SCAN-D4": 45.6, "LC-ωPBE-D3(BJ)": 51.8, "CCSD(T)": 54.8, "ωB97M-V in C-PCM": 61.6}, "energy_without_thermal_terms_by_ωB97M-V_kJ_per_mol": -27.7, "centre": "B5", "centre's_charge": 0.82, "centre's_neighbours": [{"atoms": "B5–N4", "group": "NH₂(B), which leaves", "length_ang": 1.691, "bond_order": 0.53, "charge": -0.73, "hydrogen_bonds_accepted": 0}, {"atoms": "B5–N6", "group": "NH₂", "length_ang": 1.528, "bond_order": 0.83, "charge": -0.88, "hydrogen_bonds_accepted": 1, "angle_from_the_leaving_atom": 104}, {"atoms": "B5–O7", "group": "OH", "length_ang": 1.463, "bond_order": 0.83, "charge": -0.81, "hydrogen_bonds_accepted": 0, "angle_from_the_leaving_atom": 107}, {"atoms": "B5–O8", "group": "OH", "length_ang": 1.438, "bond_order": 0.88, "charge": -0.84, "hydrogen_bonds_accepted": 0, "angle_from_the_leaving_atom": 108}]}, {"point": "saddle 3", "what": "Between the two ends of its descents, B5–N4 breaks.", "unstable_mode_per_cm": "277i", "that_mode_mostly_changes": ["N4–B5"], "free_energy_at_25_C_kJ_per_mol": {"ωB97M-V": 52.8, "PBE0-D3(BJ)": 55.2, "r²SCAN-D4": 47.3, "LC-ωPBE-D3(BJ)": 57.7, "CCSD(T)": 59.7, "ωB97M-V in C-PCM": 59.8}, "energy_without_thermal_terms_by_ωB97M-V_kJ_per_mol": -13.1, "centre": "B5", "centre's_charge": 0.86, "centre's_neighbours": [{"atoms": "B5–N4", "group": "NH₂(B), which leaves", "length_ang": 2.123, "bond_order": 0.25, "charge": -0.79, "hydrogen_bonds_accepted": 0}, {"atoms": "B5–N6", "group": "NH₂", "length_ang": 1.486, "bond_order": 0.9, "charge": -0.88, "hydrogen_bonds_accepted": 1, "angle_from_the_leaving_atom": 99}, {"atoms": "B5–O7", "group": "OH", "length_ang": 1.417, "bond_order": 0.91, "charge": -0.77, "hydrogen_bonds_accepted": 0, "angle_from_the_leaving_atom": 100}, {"atoms": "B5–O8", "group": "OH", "length_ang": 1.394, "bond_order": 0.98, "charge": -0.82, "hydrogen_bonds_accepted": 0, "angle_from_the_leaving_atom": 99}], "other_imaginary_modes_counted_as_real_per_cm": ["11i"]}, {"point": "the products' complex", "molecules": "BH₆N₃ + BH₃NO₂⁻ + 3 H₂O", "free_energy_at_25_C_kJ_per_mol": {"ωB97M-V": -12.4, "PBE0-D3(BJ)": -10.9, "r²SCAN-D4": -17.4, "LC-ωPBE-D3(BJ)": -7.8, "CCSD(T)": -10.5, "ωB97M-V in C-PCM": -5.7}, "energy_without_thermal_terms_by_ωB97M-V_kJ_per_mol": -78.2, "centre": "B5", "centre's_charge": 0.81, "centre's_neighbours": [{"atoms": "B5–N4", "group": "NH₂(B), which leaves", "length_ang": 3.631, "bond_order": 0, "charge": -0.85, "hydrogen_bonds_accepted": 0}, {"atoms": "B5–N6", "group": "NH₂", "length_ang": 1.436, "bond_order": 1.05, "charge": -0.88, "hydrogen_bonds_accepted": 0}, {"atoms": "B5–O7", "group": "O", "length_ang": 1.345, "bond_order": 1.17, "charge": -0.89, "hydrogen_bonds_accepted": 3}, {"atoms": "B5–O8", "group": "OH", "length_ang": 1.418, "bond_order": 0.9, "charge": -0.78, "hydrogen_bonds_accepted": 0}], "imaginary_modes_counted_as_real_per_cm": ["40i"]}], "barrier": {"at_25_C_kJ_per_mol": {"ωB97M-V": 82.4, "PBE0-D3(BJ)": 85.0, "r²SCAN-D4": 78.5, "LC-ωPBE-D3(BJ)": 90.2, "CCSD(T)": 86.9, "ωB97M-V in C-PCM": 84.9}, "range_over_the_methods_kJ_per_mol": 11.7, "that_range_as_percent_of_ωB97M-V's_barrier": 14, "by_ωB97M-V_it_runs": "from the separate reactants to saddle 1", "its_parts_by_ωB97M-V_kJ_per_mol": {"energy_in_a_vacuum": 3.0, "the_continuum": 3.8, "zero_point_energy": 14.8, "thermal_enthalpy": -6.1, "minus_T_times_entropy": 66.9}, "the_same_rise_by_the_structures'_B3LYP-D4_kJ_per_mol": 87.1}, "rates": [{"celsius": 25, "barrier_by_ωB97M-V_kJ_per_mol": 82.4, "log10_of_the_rate_per_second_with_1_mol_per_L_of_etchant": {"ωB97M-V": -1.6, "PBE0-D3(BJ)": -2.1, "r²SCAN-D4": -1.0, "LC-ωPBE-D3(BJ)": -3.0, "CCSD(T)": -2.4, "ωB97M-V in C-PCM": -2.1}, "log10_of_the_dilute_rate_constant_from_the_separate_reactants_by_ωB97M-V_L_per_mol_s": -1.6}, {"celsius": 80, "barrier_by_ωB97M-V_kJ_per_mol": 94.4, "log10_of_the_rate_per_second_with_1_mol_per_L_of_etchant": {"ωB97M-V": -1.1, "PBE0-D3(BJ)": -1.5, "r²SCAN-D4": -0.5, "LC-ωPBE-D3(BJ)": -2.3, "CCSD(T)": -1.8, "ωB97M-V in C-PCM": -1.5}}], "net_reaction": {"about": "That bond's reaction with the neutral reagent, between separate molecules in the continuum with no explicit water, each at 1 mol/L but for water, which is pure. Against eight measured equilibria, ωB97M-V's net reactions are 28 kJ/mol (109%) too favourable for the four in which HF replaces a borate's OH, and 6 (47%) off on average for the rest.", "smiles": "NB(N)NB(N)O + O >> NB(N)N + NB(O)O", "free_energy_at_25_C_kJ_per_mol": {"ωB97M-V": -40.1, "PBE0-D3(BJ)": -38.8, "r²SCAN-D4": -41.3, "LC-ωPBE-D3(BJ)": -40.6, "CCSD(T)": -36.8, "ωB97M-V in C-PCM": -43.1}, "energy_without_thermal_terms_by_ωB97M-V_kJ_per_mol": -17.8}, "other_saddles_or_held_points": {"about": "These are the structures' own B3LYP-D4 energies, with no thermal terms, above the reactants' complex. None is on the paths above.", "list": [{"between": ["intermediate 1", "an adduct"], "is_a_saddle": true, "energy_kJ_per_mol": 23.3, "changing_bonds_ang": ["N–H 1.32", "O–H 1.21"]}, {"between": ["an adduct", "an adduct"], "is_a_saddle": true, "energy_kJ_per_mol": 27.2, "changing_bonds_ang": ["O–H 1.27", "O–H 1.17"]}, {"between": ["intermediate 2", "an adduct"], "is_a_saddle": true, "energy_kJ_per_mol": 41.7, "changing_bonds_ang": ["O–H 1.28", "O–H 1.16"]}, {"between": ["the products' complex", "an adduct"], "is_a_saddle": true, "energy_kJ_per_mol": 42.5, "changing_bonds_ang": ["N–B 1.99"]}, {"between": ["the reactants' complex", "an adduct"], "is_a_saddle": true, "energy_kJ_per_mol": 81.0, "changing_bonds_ang": ["B–O 2.30"]}]}, "starts_in_the_search": 8305, "series": ["B–NHB(NH₂)₂, with NH₂ or OH on the centre, in which what changes is the number of OH groups on the centre", "B(NH₂)(OH)–NHB(NH₂)₂ with each etchant"], "structures_ang": {"the separate cluster": ["N -0.621 2.007 1.460", "B 0.115 0.943 0.843", "N 1.485 0.731 1.188", "N -0.560 0.101 -0.131", "B -0.110 -1.018 -0.909", "N -0.981 -1.689 -1.814", "O 1.213 -1.440 -0.762", "H -0.220 2.628 2.155", "H -1.597 2.195 1.262", "H 1.975 1.302 1.867", "H 2.040 -0.010 0.778", "H -1.534 0.349 -0.290", "H -0.694 -2.483 -2.375", "H -1.949 -1.419 -1.951", "H 1.436 -2.196 -1.322"], "the reactants' complex": ["N -1.981 -0.674 -1.010", "B -1.358 0.511 -1.577", "N -1.651 0.876 -2.927", "N -0.410 1.266 -0.800", "B -0.018 1.119 0.601", "N 1.074 1.993 1.055", "O -0.546 0.195 1.426", "O 3.026 -0.137 0.759", "O 0.921 -2.013 1.017", "O 0.293 0.215 3.883", "O -0.138 -2.724 -1.507", "H -1.957 -0.720 0.008", "H -2.872 -0.982 -1.392", "H -2.304 0.365 -3.510", "H -1.235 1.679 -3.387", "H 0.044 2.026 -1.302", "H 1.312 2.827 0.523", "H 1.165 2.158 2.055", "H 2.384 -0.881 0.817", "H 2.446 0.659 0.839", "H 0.639 -2.341 0.136", "H 0.330 -1.221 1.178", "H 1.237 0.009 3.833", "H -0.021 0.220 2.912", "H -0.811 -1.992 -1.398", "H 0.432 -2.431 -2.234"], "saddle 1": ["N -1.520 -1.830 -0.124", "B -0.151 -1.553 -0.490", "N 0.300 -1.930 -1.818", "N 0.733 -0.833 0.372", "B 0.494 -0.124 1.634", "N 1.668 0.388 2.353", "O -0.602 -0.590 2.409", "O -0.364 1.628 0.903", "O 1.104 2.355 -1.046", "O -2.544 0.922 -0.395", "O 0.133 0.709 -3.071", "H -2.038 -2.544 -0.628", "H -1.776 -1.784 0.858", "H 1.299 -2.013 -1.989", "H -0.218 -2.637 -2.335", "H 0.488 1.284 -2.351", "H 2.380 0.833 1.777", "H 1.473 0.989 3.152", "H -0.684 -0.108 3.243", "H 1.645 -0.640 -0.034", "H -0.408 2.268 1.627", "H 2.011 2.096 -0.828", "H 0.537 2.083 -0.221", "H -1.752 1.268 0.126", "H 0.138 -0.197 -2.685", "H -2.347 -0.038 -0.440"], "intermediate 1": ["N -1.044 -2.526 0.594", "B -0.701 -1.640 -0.480", "N -0.154 -2.222 -1.708", "N -0.804 -0.224 -0.357", "B -0.963 0.620 0.900", "N -1.016 2.120 0.478", "O 0.215 0.415 1.817", "O 2.465 0.728 0.363", "O 2.616 -1.631 -1.138", "O 1.105 2.720 -1.032", "O -2.156 0.206 1.712", "H -1.056 -3.535 0.497", "H -1.456 -2.183 1.454", "H -0.329 -3.207 -1.896", "H -0.243 -1.680 -2.565", "H -0.439 0.291 -1.154", "H -1.080 2.728 1.299", "H -1.859 2.314 -0.067", "H 0.145 0.973 2.603", "H 1.683 0.577 0.961", "H 2.547 -0.793 -0.622", "H 1.681 -1.878 -1.342", "H 1.373 3.626 -0.819", "H 0.275 2.534 -0.438", "H -2.943 0.206 1.150", "H 2.138 1.460 -0.211"], "saddle 2": ["N 0.856 -1.561 -0.887", "B 1.095 -0.882 0.350", "N 2.310 -1.069 1.059", "N 0.058 0.025 0.899", "B -0.551 1.239 0.050", "N 0.579 2.213 -0.305", "O -1.203 0.750 -1.190", "O -1.812 -1.463 1.726", "O 2.052 0.926 -2.236", "O -1.584 1.888 0.881", "O -2.891 -1.383 -0.721", "H -0.079 -1.619 -1.276", "H 1.451 -2.332 -1.178", "H 2.536 -0.563 1.909", "H 3.035 -1.712 0.760", "H 0.407 0.437 1.769", "H 0.206 3.081 -0.697", "H 1.129 2.487 0.512", "H -0.548 0.544 -1.870", "H -2.318 -0.950 2.373", "H 1.785 0.015 -2.008", "H 1.564 1.466 -1.533", "H -0.874 -0.688 1.299", "H -2.288 1.261 1.101", "H -2.337 -0.622 -1.014", "H -2.582 -1.489 0.224"], "intermediate 2": ["N -2.522 1.879 0.009", "B -1.429 1.155 0.542", "N -0.631 1.612 1.608", "N -1.101 -0.182 -0.090", "B -0.273 -0.134 -1.563", "N -0.071 -1.605 -1.923", "O -1.147 0.546 -2.521", "O 0.947 0.602 -1.366", "O 1.722 0.157 2.929", "O 1.322 -2.696 0.220", "O 2.558 -0.359 0.562", "H -2.808 2.784 0.369", "H -3.086 1.546 -0.764", "H 0.136 1.079 2.021", "H -0.793 2.510 2.053", "H -1.959 -0.716 -0.256", "H -0.949 -2.074 -2.156", "H 0.521 -1.688 -2.752", "H -1.188 1.496 -2.339", "H 1.557 0.217 -0.675", "H -0.535 -0.756 0.543", "H 1.470 -0.700 3.302", "H 0.779 -2.408 -0.572", "H 1.860 -1.868 0.398", "H 2.105 -0.061 1.998", "H 3.515 -0.337 0.423"], "saddle 3": ["N -1.455 -2.227 -0.478", "B -0.402 -1.963 0.443", "N 0.276 -3.014 1.125", "N 0.021 -0.573 0.664", "B 1.426 0.137 -0.760", "N 0.570 0.124 -1.974", "O 2.405 -0.884 -0.673", "O 1.751 1.358 -0.173", "O -0.276 2.968 0.213", "O -0.694 2.312 2.694", "O -1.845 1.392 -1.233", "H -1.753 -3.164 -0.726", "H -1.910 -1.495 -1.011", "H 1.037 -2.846 1.773", "H 0.087 -3.996 0.959", "H 0.500 -0.404 1.547", "H 0.860 0.825 -2.657", "H 0.527 -0.778 -2.447", "H 2.928 -0.799 0.137", "H 0.983 2.014 -0.094", "H -0.538 2.593 1.726", "H -1.346 2.074 -0.690", "H -1.092 0.840 -1.571", "H -1.176 1.475 2.632", "H -0.174 3.911 0.024", "H -0.713 0.123 0.548"], "the products' complex": ["N -0.912 0.334 2.679", "B 0.458 0.336 2.216", "N 1.129 1.598 1.991", "N 1.117 -0.889 1.904", "B -0.182 -1.449 -1.440", "N 1.057 -1.851 -2.045", "O -0.740 -0.237 -1.607", "O -0.790 -2.448 -0.638", "O 0.742 1.914 -0.895", "O -0.474 0.839 -4.008", "O -2.545 0.421 0.237", "H -1.258 1.142 3.190", "H -1.299 -0.530 3.052", "H 2.145 1.610 1.940", "H 0.775 2.434 2.450", "H 0.845 1.842 0.081", "H 1.580 -1.241 -2.662", "H 1.464 -2.773 -1.931", "H -1.603 -2.105 -0.240", "H 1.995 -0.910 1.396", "H 0.619 -1.772 1.873", "H 0.222 1.105 -1.150", "H 0.106 1.604 -3.882", "H -0.556 0.431 -3.091", "H -1.889 0.175 -0.480", "H -2.006 0.420 1.059"]}, "run_times": ["search by a learned potential (OrbMol-v2) plus a model of solvation (26 atoms): 740 s on 32 vCPUs (AMD EPYC).", "convergence of saddles, with the descents to their ends, by B3LYP-D4 in C-PCM water, in PySCF, 8 runs (26 atoms): 173 to 517 s each on 8 vCPUs (AMD EPYC).", "relaxation of the lowest candidates by B3LYP-D4 in C-PCM water, in PySCF, 5 runs (26 atoms): 335 to 458 s each on 8 vCPUs (AMD EPYC, Intel Xeon).", "vibrations by B3LYP-D4 in C-PCM water, in PySCF, 7 runs (26 atoms): 564 to 828 s each on 16 vCPUs (AMD EPYC).", "def2-TZVPD single points in PySCF, in four functionals in SMD water, and in ωB97M-V also in C-PCM and a vacuum, 13 runs (3 to 26 atoms): 18 to 1,092 s each on 4 vCPUs (AMD EPYC, Intel Xeon).", "search by a learned potential (OrbMol-v2) plus a model of solvation, 2 runs (11 to 15 atoms): 162 to 298 s each on 16 vCPUs (AMD EPYC).", "relaxation of the lowest candidates by B3LYP-D4 in C-PCM water, in PySCF, 5 runs (3 to 15 atoms): 17 to 130 s each on 4 vCPUs (AMD EPYC, Intel Xeon).", "vibrations by B3LYP-D4 in C-PCM water, in PySCF, 5 runs (3 to 15 atoms): 7 to 301 s each on 4 vCPUs (AMD EPYC, Intel Xeon).", "search by a learned potential (OrbMol-v2) plus a model of solvation, 3 runs (3 to 10 atoms): 10 to 273 s each on 4 vCPUs (AMD EPYC)."]}